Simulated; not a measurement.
{"molecule": "ZnMe(tBu)", "what": "The cross section and rate for the ionisation of (tert-butyl)(methyl)zinc by electrons, with its polarisability, in the gas", "formula": "C5H12Zn", "ligands": {"Me": "methyl", "tBu": "tert-butyl"}, "about": "Each species is calculated as one molecule in vacuum, in its lowest form found. Molecules are chosen to fill series, and some have never been made.", "series": ["The ions of MMe(tBu), in the gas", "The ions of Zn(tBu)X, in the gas", "The ions of ZnMeX, in the gas", "The ions of ZnMe₂₋ₙ(tBu)ₙ, in the gas"], "method": {"structure": "The lowest form found of the neutral, a singlet, from starts that the learned potential OrbMol-v2 proposed. It was relaxed in ωB97X-D3(BJ), in PySCF.", "cross_section": "The binary-encounter-Bethe (BEB) model of Kim and Rudd (Phys. Rev. A 50, 3954), a formula with no fitted constant, on the binding and kinetic energies of Hartree–Fock orbitals from PySCF 2.15.1. Those are in def2-TZVP. The level with the largest share (100%) of the orbital that ωB97X-D3(BJ)'s ion lacks is moved to ωB97M-V's vertical ionisation energy, as is any that lies above that, and the others keep Hartree–Fock's energies, which are often too deep. The rates depend strongly on those levels, so they're rougher than the peak. It's the total over all the ions that a collision gives, but leaves out excitation followed by autoionisation. Orbitals of like energies are listed together. Atoms beyond Ne have that basis uncontracted, and SBKJC core potentials, after Huo and Kim (Chem. Phys. Lett. 319, 576). Ionisation from those cores is left out.", "on_G₀W₀'s_levels": "The same sum, on ωB97X-D3(BJ)'s orbitals in that basis, with their binding energies from PySCF's G₀W₀ (density-fitted, by analytic continuation), and with no level moved. Each estimates a band of the photoelectron spectrum, without spin–orbit coupling, though beyond about 20 eV a real band often breaks up into satellites. Levels that DFT puts deeper than 40 eV only keep DFT's energies, and are marked so. A level's make-up is Löwdin's, in the free atoms' orbitals.", "dipole_and_polarisability": "ωB97M-V without its VV10 term, in PySCF, with all electrons in x2c-TZVPPall and diffuse functions. The polarisability is the electronic part alone, from the dipole in small static fields."}, "checks_against_measurements": ["On 13 measured peak cross sections of main-group molecules (etchants, CO2 and halides of Si, Ga, Ge and Sn), BEB on Hartree–Fock's levels is off by a mean of 1.54 Å² (20.6%), and it misses the limits that were set beforehand (20% in values, 50% in their differences, and 85% of those with the right sign). Its mean signed error is -9.8%, and its largest is 3.71 Å². Its differences between related molecules are 38% off, and 10 of the 11 that are clearly not zero have the right sign. On those 13, BEB on G₀W₀'s levels is off by 22.7%, and misses the limits too. On 7 more (alcohols, oxides of nitrogen and C2H2), which are too few to judge, the two are off by 12.5% and 20.6%, or 16.1% and 19.5% with a rough value for SiMe4.", "The rates, and the cross sections away from the peak, aren't checked.", "On 240 measured photoelectron bands up to 20 eV, of 50 small closed-shell molecules with no metal (matched in order), G₀W₀ is off by a mean of 0.24 eV (1.6%) and at most 1.0 eV, which passes the limit of 3% that was set beforehand. On 58 measured first bands of closed shells, many with heavy atoms, G₀W₀ is off by a mean of 0.15 eV (1.3%) and at most 0.5 eV, which passes the limit of 3% that was set beforehand. Radicals' aren't checked.", "On 16 measured polarisabilities (of hydrides, halides, three metallocenes and OsO4), ωB97M-V is off by a mean of 0.31 Å³ (3.6%), which passes the limit of 6% that was set beforehand, as do its trends. It had no case like this one, so this counts as unchecked."], "vertical_ionisation_energy_eV": {"ωB97M-V": 8.38, "PBE0-D3(BJ)": 8.16, "r²SCAN-D4": 8.06, "B2GP-PLYP-D3(BJ)": 8.32, "CCSD(T)": 8.43}, "Hartree–Fock_orbitals_[binding_eV,kinetic_eV,electrons]": [[8.9, 33.5, 2, "moved to the ionisation energy"], [11.2, 32.0, 2], [12.3, 35.2, 4], [13.7, 28.1, 2], [14.1, 29.6, 4], [14.3, 26.3, 4], [15.8, 26.6, 4], [16.5, 26.9, 2], [19.3, 92.9, 2], [21.0, 212.1, 2], [21.1, 299.1, 8], [24.5, 43.3, 2], [25.0, 35.3, 4], [28.9, 34.9, 2], [105.7, 151.2, 6], [158.0, 79.3, 2], [304.9, 436.0, 10]], "BEB_cross_section_Å²": {"10 eV": 0.323, "12 eV": 0.788, "15 eV": 2.26, "20 eV": 5.94, "30 eV": 11.3, "50 eV": 15.8, "70 eV": 16.8, "100 eV": 16.4, "200 eV": 13.2, "500 eV": 8.03, "1000 eV": 4.98}, "its_peak": {"eV": 76, "Å²": 16.8}, "BEB_rate_coefficient_for_Maxwellian_electrons_m³_per_s": {"kT = 2 eV": {"value": 4.9e-16, "with_the_methods'_highest_and_lowest_ionisation_energies": [4.8e-16, 5.7e-16]}, "kT = 3 eV": {"value": 3.5e-15, "with_the_methods'_highest_and_lowest_ionisation_energies": [3.5e-15, 3.8e-15]}, "kT = 5 eV": {"value": 2.2e-14, "with_the_methods'_highest_and_lowest_ionisation_energies": [2.2e-14, 2.3e-14]}, "kT = 10 eV": {"value": 1.1e-13, "with_the_methods'_highest_and_lowest_ionisation_energies": [1.1e-13, 1.2e-13]}}, "on_G₀W₀'s_levels": {"G₀W₀_levels_[binding_eV,kinetic_eV,electrons,make-up]": [[8.5, 34.5, 2, "73% C 2p"], [10.8, 38.2, 2, "57% C 2p, 30% Zn 4s"], [11.5, 37.3, 4, "75% C 2p, 22% H 1s"], [13.0, 28.8, 2, "56% C 2p, 42% H 1s"], [13.3, 40.2, 4, "56% C 2p, 38% H 1s"], [13.5, 27.8, 4, "60% C 2p, 37% H 1s"], [14.8, 33.3, 4, "65% C 2p, 28% H 1s"], [15.2, 63.2, 2, "57% C 2p, 23% H 1s"], [16.1, 204.5, 2, "64% Zn 3d, 23% C 2p"], [16.5, 292.4, 8, "96% Zn 3d"], [17.9, 65.5, 2, "35% C 2p, 27% C 2s"], [21.6, 37.3, 2, "53% C 2s, 40% H 1s"], [22.0, 35.6, 4, "48% C 2s, 34% H 1s"], [24.8, 35.3, 2, "66% C 2s, 20% H 1s"], [90.1, 150.6, 6, "100% Zn 3p", "DFT's"], [137.3, 78.8, 2, "99% Zn 3s", "DFT's"], [279.0, 435.5, 10, "99% C 1s", "DFT's"]], "BEB_cross_section_Å²": {"10 eV": 0.272, "12 eV": 0.831, "15 eV": 2.68, "20 eV": 6.73, "30 eV": 12.5, "50 eV": 17.2, "70 eV": 18.3, "100 eV": 17.9, "200 eV": 14.6, "500 eV": 8.91, "1000 eV": 5.54}, "its_peak": {"eV": 76, "Å²": 18.3}, "BEB_rate_coefficient_for_Maxwellian_electrons_m³_per_s": {"kT = 2 eV": 5.1e-16, "kT = 3 eV": 3.9e-15, "kT = 5 eV": 2.5e-14, "kT = 10 eV": 1.3e-13}, "agreement": "Its first level, at 8.54 eV, is 2% above ωB97M-V's vertical ionisation energy. Its peak is 9% above that on Hartree–Fock's levels, and its rate at kT = 3 eV is 11% above theirs."}, "in_ωB97M-V": {"dipole_moment_D": 0.14, "mean_polarisability_Å³": 13.7}, "atoms_in_ωB97X-D3(BJ)_Å": "Zn 0.000 0.000 0.000; C 0.471 0.290 1.865; H 1.564 0.341 2.000; H 0.095 -0.526 2.506; H 0.045 1.234 2.245; C -1.292 0.901 -2.412; C -0.478 -0.294 -1.889; C 0.798 -0.442 -2.732; C -1.320 -1.573 -2.021; H -0.725 1.847 -2.357; H -2.231 1.043 -1.851; H -1.568 0.751 -3.475; H 1.434 0.459 -2.688; H 0.545 -0.608 -3.799; H 1.413 -1.299 -2.409; H -0.775 -2.467 -1.674; H -2.261 -1.513 -1.446; H -1.597 -1.752 -3.079", "run_times": ["ωB97X-D3(BJ) relaxations of a neutral species, with its vibrations, and its single points in four functionals and with spin–orbit coupling, and its ions at that structure, its Hartree–Fock orbitals and its dipole in small fields, in PySCF (18 atoms): 555 s on 8 vCPUs (AMD EPYC).", "ωB97X-D3(BJ) single points of a neutral and its cation, with the neutral's Hartree–Fock orbitals and G0W0 levels, in PySCF (18 atoms): 114 s on 4 vCPUs (AMD EPYC)."]}